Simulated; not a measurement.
{"formula": "Ga2GeO4", "space_group": "Ama2", "property": "surface energy and band edges", "of": {"face": "(0 1 0)", "terminations": ["Ge, with 2 O at 0.79 Å beneath it as cut", "2 Ga, with 3 O at 0.27 Å beneath it as cut"]}, "method": {"name": "r²SCAN on a slab, with HSE06 for the band edges that are marked so", "program": "dft", "known_error": "In our tests on ten faces, ionisation energies were on average 0.4 eV off in HSE06 and 0.8 in r²SCAN, and up to 1.1 and 1.7 too low (MgO), and seven faces' affinities 0.3 and 0.4 eV off on average, and up to 0.9 and 1.2; the surface energy is untested."}, "notes": ["The band edges are the crystal's own, and leave out the face's states in the gap, which either side may hold.", "The cut breaks 7.1 Ge–O (1.91 to 1.98 Å) and 4.8 Ga–O (1.78 Å) bonds per nm², for the two new faces together.", "The slab's two sides differ, so its energy and stress are their means, and any pair of numbers is in the order of the terminations.", "The slab is bare and stoichiometric. A learned potential (PET-OMat) chose its cut and starting positions, from which r²SCAN relaxed it, with its middle held. A reconstruction may have been missed.", "The remaining notes are on the crystal's structure and ground state.", "The gap in r²SCAN is typically 20 to 30% too narrow, by our tests."], "caution": "Some of these results are doubtful; see the notes after them.", "structure": {"cell": {"a": 8.284, "b": 9.78, "c": 5.077}, "sites": [["Ga", "8c", 0.0505, 0.1667, 0], ["Ge", "4b", 0.25, 0.0807, 0.4879], ["O", "4a", 0, 0, 0.1148], ["O", "4b", 0.25, 0.1902, 0.1768], ["O", "8c", 0.0786, 0.1971, 0.6438]], "relaxed_in": "r²SCAN", "starting_structure": "a guess, made by putting other elements into another crystal's structure, and relaxing or resizing it with learned potentials", "slab": {"atoms": 70, "thickness_A": 24.5, "surface_cell": {"a": 5.08, "b": 8.28, "gamma": 90.0}}}, "values": {"mean_surface_energy_J_per_m2": 0.8, "ionisation_energy_eV": [6.75, 6.41], "electron_affinity_eV": [2.89, 2.54], "ionisation_energy_hse06_eV": [7.16, 6.84], "electron_affinity_hse06_eV": [2.5, 2.19], "filled_surface_states_above_valence_top_eV": 0.12, "empty_surface_states_below_conduction_bottom_eV": 0.76, "mean_tensile_surface_stress_averaged_over_directions_N_per_m": -0.1, "outer_atoms_move_out_from_slab_middle_A": [{"Ge": 0.07}, {"Ga": -0.44}]}, "ground_state": {"method": "r²SCAN", "program": "dft", "energy_above_hull_meV_per_atom": 124, "magnetic_order": "none"}, "notes_on_the_results": {"notes": ["Relaxing forms new Ge–O bonds of 1.78 Å in place of severed ones.", "It moves Ge atoms by up to 1.8 Å, so the values are of a face that has rearranged, and may no longer end as it was cut.", "Another cut of this face gives 0.81 J/m²."]}, "run_times": {"this_property": ["The learned potential PET-OMat, first guess at the structure, which DFT may not use (14 atoms): 11 s on 4 vCPUs (AMD EPYC).", "The learned potential PET-OMat, screening and relaxations of candidate slabs, 4 runs (at most 128 atoms): from 2.0 min (1 face) to 11 min (13 faces) on 16 vCPUs (AMD EPYC), summing to 22 min.", "r²SCAN single point, 23 runs: from 11 s (28 atoms, 16 k-points, cell with vacuum) to 9.8 min (140 atoms, 36 k-points, cell with vacuum) on 16 vCPUs (AMD EPYC), summing to 30 min.", "r²SCAN single point, 9 runs: from 8 s (14 atoms, 48 k-points) to 30 s (42 atoms, 6 k-points, cell with vacuum) on 4 vCPUs (AMD EPYC), summing to 2.7 min.", "r²SCAN relaxation in a fixed cell, 10 runs (cell with vacuum): from 20 s (28 atoms, 12 k-points, 6 steps) to 2.7 min (140 atoms, 4 k-points, 11 steps) on 16 vCPUs (AMD EPYC), summing to 9.1 min.", "r²SCAN single point with band energies, 5 runs (cell with vacuum): from 45 s (42 atoms, 16 k-points, bands at 38 k-points) to 3.2 min (140 atoms, 6 k-points, bands at 14 k-points) on 16 vCPUs (AMD EPYC), summing to 8.8 min.", "r²SCAN single point with band energies, 2 runs (14 atoms, bands at 1 k-point): 8 s (32 k-points) and 8 s (48 k-points) on 4 vCPUs (AMD EPYC).", "HSE06 single point with band energies (14 atoms, 32 k-points, bands at 2 k-points): 15 s on 16 vCPUs (AMD EPYC).", "HSE06 single point, 5 runs (cell with vacuum): from 30 s (28 atoms, 9 k-points) to 3.3 min (84 atoms, 4 k-points) on 16 vCPUs (AMD EPYC), summing to 7.2 min.", "Together these used 21 vCPU-hours.", "These runs were for 7 cuts of its faces together."]}}